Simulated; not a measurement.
{"film": "amorphous TiSi₂O₆", "gas": "H₂", "method": "Plane-wave PAW DFT in VASP 6.6.1, at Γ, in fixed periodic cells with one neutral molecule or atom of the gas. The learned potential PET-MAD-S 1.6, with D3, proposed the sites and paths, and chose the optimiser's steps. Any structure here was then relaxed on r²SCAN+rVV10's own forces, with a cutoff of 400 eV and VASP's standard PAW datasets for most non-metals. Those settings also gave the vibrations, and leave multiple bonds such as N₂'s about 1% too long. Energies are single points at those structures, with more accurate datasets and a cutoff of 600 eV, in r²SCAN+rVV10, rev-vdW-DF2, PBE0-D3(BJ) and r²SCAN. The last lacks long-range dispersion, and any of them may prefer another site or path than the first's. Spin is assumed to be absent. Energies have no zero-point or thermal term, unless they say so.", "cells": "The film is modelled by 5 periodic cells, with no surface, which were chosen from 8 for a low energy and a wide gap. They were quenched from the melt, with springs to keep hot anions from pairing: 3 by the learned potential NEP89, under 1 GPa, at a median of about 10 K/ps and 2 by the learned potential PET-MAD-S 1.6 at a median of about 300 K/ps. The learned potential PET-MAD-S 1.6 then annealed each briefly and kept whichever of 210 or more local disturbances lowered it, and r²SCAN+rVV10 relaxed it to zero stress. This case tried 5 of them, with their atoms relaxed again in VASP.", "check_against_measurements": "This case has no verdict of its own. r²SCAN+rVV10's medians, with zero-point energy, were compared with measurements by marks that were set beforehand. For He, Ne, H₂, O₂, Ar and N₂ in plain, melt-quenched amorphous SiO₂ they're 0.07 eV from silica glass's heats of solution on average, and five bind too strongly. That passes the mark of 0.1 eV, but is 64% of their mean size, so it shows little more than that they're small. SiO₂ of ordinary density that was built by bond switching does the same.", "known_errors": "These are in r²SCAN+rVV10, with percentages of the values' mean size. A case's cells scatter by 0.12 eV (33%) on average, as a standard deviation, so a median of five is itself rough. In cells of 22 films, nearly all of light elements, eight k-points, relaxing at the final settings, or single points in a second code (our DFT code) each moved the value by at most 0.006 eV (under 2%) on average, as did eight copies of the cell with one molecule, in the learned potential. A harder search from another seed found a site more than 0.05 eV lower in 1 of 30 cells, by 0.38 eV (57% of that one).", "film_alone": {"atoms_in_a_cell": {"O": 72, "Si": 24, "Ti": 12}, "density_g_per_cm3": 2.49, "median_gap_at_Γ_eV": {"r²SCAN+rVV10": 3.71, "rev-vdW-DF2": 3.31, "PBE0-D3(BJ)": 5.78, "r²SCAN": 3.71}}, "definitions": "A cell's energy of solution is that of moving one molecule or atom from the vacuum to the lowest site found in that cell, and is negative where it binds. The gas has to stay whole, with no new covalent bond, though it may bind to a metal's ion, and H₂O, NH₃, HF and H₂ to any cation. The potential relaxed it from dozens of starts in each cell, and r²SCAN+rVV10 from the lowest few of those. A real film also has rare sites that cells so small lack, which could hold the first of a gas more tightly. The gas's vibrations are harmonic, with the film held. One whose force constant is negative or under 0.05 eV/Å² is listed as soft, and is raised to that wherever it's used. The film's strain energy is that of its atoms as they stand, with the gas taken away, minus the relaxed film's. Two of the film's atoms count as bonded up to 0.33 Å beyond their covalent radii's sum, but not a metal to a metal, Si or Ge, nor two cations that only share an edge. A bond is listed as broken or made only if their distance also changes by more than 0.5 Å.", "cells_with_a_value": 5, "free_gas_in_r²SCAN+rVV10": {"bonds_Å": [0.742], "wavenumbers_per_cm": [4400]}, "median_energy_of_solution_eV": {"r²SCAN+rVV10": -0.14, "rev-vdW-DF2": -0.14, "PBE0-D3(BJ)": -0.17, "r²SCAN": -0.05}, "methods_with_dispersion_agree": {"on_the_sign": true, "spread_eV": 0.03, "as_a_percent_of_r²SCAN+rVV10's": 21}, "r²SCAN+rVV10's_median_with_the_gas's_zero-point_energy_eV": -0.09, "by_cell": {"cell 1": {"energy_above_the_free_gas_eV": {"r²SCAN+rVV10": -0.14, "rev-vdW-DF2": -0.14, "PBE0-D3(BJ)": -0.15, "r²SCAN": -0.04}, "r²SCAN+rVV10": {"zero-point_energy_above_the_free_gas's_eV": 0.05, "gas's_wavenumbers_per_cm": ["soft", 120, 150, 190, 220, 4360], "gas's_bonds_Å": [0.746], "nearest_contacts_Å": "H···O 2.82, H···O 2.90, H···O 3.02, H···O 3.05, H···O 3.08, H···O 3.09", "gas's_Bader_charge": 0.0, "from_its_centre_to_the_untouched_film's_nearest_atom_Å": 2.84, "film's_largest_move_Å": "O 0.57", "film's_strain_energy_eV": 0.0, "film's_bonds_changed": {"made": {"Ti–O": 1}}, "gas's_atoms_from_its_centre_Å": "H -0.22 -0.18 -0.24; H 0.22 0.18 0.24", "film's_atoms_within_4_Å_of_that_centre": "O -2.20 1.87 1.13; O 1.84 -2.32 1.06; O -1.98 -0.16 -2.45; O 2.43 0.07 2.12; O 0.54 -2.96 -1.16; O -1.60 -2.78 0.53; O -0.91 0.71 3.16; O 0.32 1.75 -2.88; O -0.50 -1.87 2.78; O 2.59 1.40 -1.69; Si 1.99 -2.88 -0.45; O 0.89 3.30 -0.90; O 2.05 2.56 1.35; O 2.93 -1.80 -1.20; Ti -0.68 0.47 -3.56; Si 1.53 2.53 -2.17; Si 2.81 -1.50 2.05; Si -2.22 1.56 2.71; Si 3.17 1.44 1.69; Si -1.16 -3.15 2.06; Ti -1.12 -3.66 -1.00"}}, "cell 2": {"energy_above_the_free_gas_eV": {"r²SCAN+rVV10": -0.13, "rev-vdW-DF2": -0.13, "PBE0-D3(BJ)": -0.17, "r²SCAN": -0.06}, "r²SCAN+rVV10": {"zero-point_energy_above_the_free_gas's_eV": 0.06, "gas's_wavenumbers_per_cm": ["soft", 130, 210, 240, 260, 4340], "gas's_bonds_Å": [0.747], "nearest_contacts_Å": "H···O 2.84, H···O 2.87, H···O 3.03, H···O 3.03, H···O 3.24, H···O 3.30", "gas's_Bader_charge": 0.0, "from_its_centre_to_the_untouched_film's_nearest_atom_Å": 3.13, "film's_largest_move_Å": "O 0.03", "film's_strain_energy_eV": 0.0, "film's_bonds_changed": "none", "gas's_atoms_from_its_centre_Å": "H 0.04 0.07 0.37; H -0.04 -0.07 -0.37", "film's_atoms_within_4_Å_of_that_centre": "O 1.30 0.18 -2.86; O -2.58 -0.83 1.60; O 1.24 -2.37 1.70; O 0.62 0.13 3.18; O -2.30 2.24 0.90; Ti -3.19 0.67 0.80; O -3.28 0.17 -0.92; O -0.23 2.43 -2.56; Ti 0.20 -3.48 0.70; O 0.45 -3.50 -1.10; O -1.52 -3.24 1.20; Si 0.31 1.25 -3.56; Ti 0.93 -1.67 3.34"}}, "cell 3": {"energy_above_the_free_gas_eV": {"r²SCAN+rVV10": -0.19, "rev-vdW-DF2": -0.13, "PBE0-D3(BJ)": -0.18, "r²SCAN": -0.09}, "r²SCAN+rVV10": {"zero-point_energy_above_the_free_gas's_eV": 0.12, "gas's_wavenumbers_per_cm": [220, 290, 360, 490, 750, 4220], "gas's_bonds_Å": [0.755], "nearest_contacts_Å": "H···O 2.29, H···Ti 2.36, H···O 2.51, H···O 2.57, H···O 2.60, H···O 2.61", "gas's_Bader_charge": 0.01, "from_its_centre_to_the_untouched_film's_nearest_atom_Å": 2.41, "film's_largest_move_Å": "O 0.14", "film's_strain_energy_eV": 0.04, "film's_bonds_changed": "none", "gas's_atoms_from_its_centre_Å": "H -0.12 0.12 0.34; H 0.12 -0.12 -0.34", "film's_atoms_within_4_Å_of_that_centre": "Ti -2.22 -0.09 -0.71; O 1.32 -1.17 -1.99; O -2.40 -0.70 1.00; O -1.62 -1.26 -1.92; O 0.26 1.12 -2.58; O -2.08 1.65 -1.09; O -0.71 0.02 2.87; O 1.16 2.75 0.33; O 1.51 1.29 2.46; Si -1.92 -0.99 2.51; Si 1.41 0.09 -3.03; Si 2.27 2.26 1.41; Si 0.19 1.28 3.39; Si 2.61 -2.08 -1.61; O 3.43 1.38 0.72; Ti -0.98 2.45 -2.70; O -0.45 -3.74 0.70; O 2.22 -3.12 -0.42; Si 0.04 3.88 -0.02"}}, "cell 4": {"energy_above_the_free_gas_eV": {"r²SCAN+rVV10": -0.14, "rev-vdW-DF2": -0.15, "PBE0-D3(BJ)": -0.17, "r²SCAN": -0.05}, "r²SCAN+rVV10": {"zero-point_energy_above_the_free_gas's_eV": 0.05, "gas's_wavenumbers_per_cm": ["soft", 130, 160, 180, 290, 4350], "gas's_bonds_Å": [0.747], "nearest_contacts_Å": "H···O 2.90, H···O 2.97, H···O 3.09, H···O 3.10, H···O 3.11, H···O 3.18", "gas's_Bader_charge": 0.0, "from_its_centre_to_the_untouched_film's_nearest_atom_Å": 3.09, "film's_largest_move_Å": "O 0.02", "film's_strain_energy_eV": 0.0, "film's_bonds_changed": "none", "gas's_atoms_from_its_centre_Å": "H -0.08 -0.20 0.30; H 0.08 0.20 -0.30", "film's_atoms_within_4_Å_of_that_centre": "O -2.47 1.86 0.23; O 0.61 -0.17 -3.13; O -1.19 -2.98 -0.57; O 2.24 2.39 0.11; O 0.99 1.77 2.59; O 0.05 -2.77 1.79; O -0.12 3.25 0.80; Si 1.33 2.82 1.40; O -1.66 -1.38 -2.68; O -1.03 2.46 -2.25; Si -1.67 2.92 1.16; Si -1.21 -2.86 -2.19; Si -0.50 -3.79 0.64; O -1.61 2.30 2.69; Si -0.83 -0.53 -3.79; O -3.07 -2.06 1.43; O 3.14 -0.03 -2.45"}}, "cell 5": {"energy_above_the_free_gas_eV": {"r²SCAN+rVV10": -0.15, "rev-vdW-DF2": -0.14, "PBE0-D3(BJ)": -0.17, "r²SCAN": -0.05}, "r²SCAN+rVV10": {"zero-point_energy_above_the_free_gas's_eV": 0.06, "gas's_wavenumbers_per_cm": ["soft", 170, 180, 250, 330, 4330], "gas's_bonds_Å": [0.748], "nearest_contacts_Å": "H···O 2.72, H···O 2.74, H···O 2.84, H···O 2.94, H···O 2.99, H···O 3.09", "gas's_Bader_charge": 0.0, "from_its_centre_to_the_untouched_film's_nearest_atom_Å": 3.01, "film's_largest_move_Å": "O 0.06", "film's_strain_energy_eV": 0.0, "film's_bonds_changed": "none", "gas's_atoms_from_its_centre_Å": "H -0.16 0.33 0.10; H 0.16 -0.33 -0.10", "film's_atoms_within_4_Å_of_that_centre": "O 1.92 -1.56 -1.75; O -1.58 2.60 -0.46; O -1.00 -2.82 -0.80; O 1.19 2.86 0.78; O -3.06 0.06 -0.94; O 2.88 -1.29 0.67; O 0.03 1.26 3.05; O 0.66 2.86 -1.74; Ti 1.48 2.12 2.36; Si 3.22 -1.10 -0.90; Si -0.93 2.88 -1.91; O 2.82 0.95 2.12; O -1.50 1.69 -2.93; O 3.48 0.45 -1.18; Ti -2.76 0.26 -2.73; Si 1.66 3.48 -0.63; O -2.05 -1.33 -3.05; Si 3.35 -0.58 2.04"}}}, "notes_on_the_results": {"doubts": ["At cell 1's lowest site, the film has settled 0.05 eV below its first form, even with the gas taken out, so that energy counts from the settled film."]}, "run_times": ["r²SCAN+rVV10 relaxation and vibrations of the free gas, in VASP (2 atoms): 198 s on 16 vCPUs (AMD EPYC).", "single points in r²SCAN+rVV10, then rev-vdW-DF2, then r²SCAN, then PBE0-D3(BJ), in VASP, 17 runs (2 to 110 atoms): 162 to 4,448 s each on 16 vCPUs (AMD EPYC, Intel Xeon).", "r²SCAN+rVV10 relaxation of the film alone, in VASP, 12 runs (108 atoms): 288 to 1,134 s each on 16 vCPUs (AMD EPYC, Intel Xeon).", "the search for sites and paths with the learned potential PET-MAD-S 1.6, 5 runs (110 atoms): 1,278 to 5,891 s each on 16 vCPUs (AMD EPYC, Intel Xeon).", "r²SCAN+rVV10 relaxation of the gas at a site, in VASP, 20 runs (110 atoms): 282 to 749 s each on 16 vCPUs (AMD EPYC, Intel Xeon).", "r²SCAN+rVV10 search for the saddle at a top, in VASP, 18 runs (110 atoms): 471 to 2,350 s each on 16 vCPUs (AMD EPYC, Intel Xeon).", "r²SCAN+rVV10 relaxations from both sides of the highest top, in VASP, 5 runs (110 atoms): 1,515 to 2,902 s each on 16 vCPUs (AMD EPYC, Intel Xeon).", "single points in r²SCAN+rVV10, in VASP, 10 runs (108 atoms): 427 to 611 s each on 16 vCPUs (AMD EPYC, Intel Xeon).", "r²SCAN+rVV10 vibrations of the gas in the held film, in VASP, 10 runs (110 atoms): 744 to 1,953 s each on 16 vCPUs (AMD EPYC, Intel Xeon)."]}